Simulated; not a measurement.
{"film": "phosphosilicate glass with one P to eight Si", "gas": "He", "method": "Plane-wave PAW DFT in VASP 6.6.1, at Γ, in fixed periodic cells with one neutral molecule or atom of the gas. The learned potential PET-MAD-S 1.6, with D3, proposed the sites and paths, and chose the optimiser's steps. Any structure here was then relaxed on r²SCAN+rVV10's own forces, with a cutoff of 400 eV and VASP's standard PAW datasets for most non-metals. Those settings also gave the vibrations, and leave multiple bonds such as N₂'s about 1% too long. Energies are single points at those structures, with more accurate datasets and a cutoff of 600 eV, in r²SCAN+rVV10, rev-vdW-DF2, PBE0-D3(BJ) and r²SCAN. The last lacks long-range dispersion, and any of them may prefer another site or path than the first's. Spin is assumed to be absent. Energies have no zero-point or thermal term, unless they say so.", "cells": "The film is modelled by 5 periodic cells, with no surface, which were chosen from 12 for a low energy and a wide gap. Each was built from chosen groups, with no dangling bond, by Wooten, Winer and Weaire's bond switching on our own rough springs, at a chosen 2.2 g/cm³, so its chemistry is assumed, and a deposited film has more defects. The learned potential PET-MAD-S 1.6 then relaxed each, with or without a brief anneal, and kept whichever of 50 or more local disturbances lowered it, and r²SCAN+rVV10 relaxed it to zero stress. This case tried 5 of them, with their atoms relaxed again in VASP.", "check_against_measurements": "This case has no verdict of its own. r²SCAN+rVV10's medians, with zero-point energy, were compared with measurements by marks that were set beforehand. Plain, melt-quenched amorphous SiO₂ passes, against silica glass. For He, Ne, H₂, O₂, Ar and N₂ the barriers to diffusion are off by 0.11 eV (14%) on average, and the permeabilities, at 200 to 1,000 °C, by a factor of 5. With Kr too, the permeabilities' activation energies are off by 0.16 eV (19%). Ar's barriers are too high, and O₂'s and N₂'s too low. SiO₂ of ordinary density that was built by bond switching is too open: its permeabilities are about 30 times too high, and their activation energies just miss their mark of 25%. A looser set of four barriers to diffusion, whose real films may differ from these cells, is off by 44%, and misses its mark of 35%. He's in amorphous ZrSiO₄ is within 1%, and water's is too low by under 10% in SiO₂ and by about a quarter in porous SiCOH, but H₂'s in hydrogenated carbon is six times too high. Against membranes that probably have pores or defects, with no mark, the activation energies of He and H₂ in SiC:H are six to eight times too high, and in the most methylated SiCOH, He's is about 20% too high and CO₂'s a third of the measured one. So a deposited film may pass a gas far more easily than these cells do.", "known_errors": "These are of the barrier to permeation in r²SCAN+rVV10, with percentages of the values' mean size. A case's cells scatter by 0.42 eV (37%) on average, as a standard deviation, so a median of five is itself rough. In cells of 22 films, nearly all of light elements, eight k-points or single points in a second code (our DFT code) each moved it by under 0.01 eV (under 1%) on average. Relaxing at the final settings moved it by 0.02 eV (1%), mostly through one cell that fell by a fifth. In the learned potential, eight copies of the cell with one molecule lowered it by 0.04 eV (3%) on average, and by up to 0.12 eV, in the 20 that converged. A harder search from another seed gave the same value, to 0.03 eV, in 24 of 28 cells, a lower one in two, a higher one in one, and no path in one. ", "film_alone": {"atoms_in_a_cell": {"Si": 32, "P": 4, "O": 74}, "density_g_per_cm3": 2.31, "median_gap_at_Γ_eV": {"r²SCAN+rVV10": 5.77, "rev-vdW-DF2": 5.05, "PBE0-D3(BJ)": 7.79, "r²SCAN": 5.9}}, "definitions": "A cell's path is the lowest that was found on which the gas can go on without end, in any one direction, through the periodic film. A window is a narrow place between two voids, and a top is a maximum of the energy along a path. The barrier to permeation is the highest top's energy minus the free gas's, and is negative where the whole path lies below that. The barrier to diffusion is that top's energy minus the cell's lowest site's, for a gas that has come to equilibrium among the sites. The gas has to stay whole, with no new covalent bond, though it may bind to a metal's ion, and H₂O, NH₃, HF and H₂ to any cation. Nothing here includes pinholes, cracks, grain boundaries, pores wider than a cell or transport after a reaction, any of which can carry far more in a real film. The potential searched the windows, dropping any hop in which the gas reacts, and it alone shows that a path joins up. DFT converged those of its tops that could be the highest, and their rivals, and then relaxed to both sides of the highest. A ring is a loop of the film's bonds at that top. The gas is followed in straight lines from the top to the minima on both sides, and may cross the smallest ring well before or after the top, which counts only if that ring is still whole. A larger ring is also named if one was found around the gas at the top. A top's lowest vibration is taken for the one along the path, and is left out. The gas's vibrations are harmonic, with the film held. One whose force constant is negative or under 0.05 eV/Å² is listed as soft, and is raised to that wherever it's used. The film's strain energy is that of its atoms as they stand, with the gas taken away, minus the relaxed film's. Two of the film's atoms count as bonded up to 0.33 Å beyond their covalent radii's sum, but not a metal to a metal, Si or Ge, nor two cations that only share an edge. A bond is listed as broken or made only if their distance also changes by more than 0.5 Å.", "cells_with_a_value": 5, "median_barrier_to_permeation_eV": {"r²SCAN+rVV10": 0.2, "rev-vdW-DF2": 0.26, "PBE0-D3(BJ)": 0.18, "r²SCAN": 0.25}, "methods_with_dispersion_agree_on_that": {"on_the_sign": true, "spread_eV": 0.08, "as_a_percent_of_r²SCAN+rVV10's": 40}, "median_barrier_to_diffusion_eV": {"r²SCAN+rVV10": 0.24, "rev-vdW-DF2": 0.31, "PBE0-D3(BJ)": 0.23, "r²SCAN": 0.25}, "r²SCAN+rVV10's_medians_with_the_gas's_zero-point_energy_eV": {"permeation": 0.24, "diffusion": 0.27}, "rough_permeability": {"about": "By transition-state theory at each cell's highest top alone: (kT/h) × (q_top/q_gas) × exp(−E/kT) × L²/(3V) ÷ RT. E is the barrier to permeation with no zero-point energy, L the path's repeat and V the cell's volume. q_top is the partition function of the gas's vibrations there, less the lowest, and q_gas the free ideal gas's in a unit volume, both from the bottoms of their wells. Every method takes r²SCAN+rVV10's vibrations. For a dilute gas, the flux through a film is this times the difference in pressure, divided by the thickness. It leaves out other paths and tops, tunnelling, the film's own motion and any change in the film on heating. It's therefore uncertain by a power of ten at best, and by many where the barrier is high, the film is cold or the cells differ.", "median_log10_of_mol_per_m_s_Pa": {"25 °C": {"r²SCAN+rVV10": -16.9, "rev-vdW-DF2": -17.7, "PBE0-D3(BJ)": -16.6, "r²SCAN": -17.7}, "200 °C": {"r²SCAN+rVV10": -15.5, "rev-vdW-DF2": -16.0, "PBE0-D3(BJ)": -15.3, "r²SCAN": -16.0}, "400 °C": {"r²SCAN+rVV10": -14.8, "rev-vdW-DF2": -15.2, "PBE0-D3(BJ)": -14.7, "r²SCAN": -15.2}, "900 °C": {"r²SCAN+rVV10": -14.0, "rev-vdW-DF2": -14.2, "PBE0-D3(BJ)": -14.0, "r²SCAN": -14.2}}, "r²SCAN+rVV10's_in_each_cell": {"25 °C": [-18.7, -16.9, -18.2, -16.7, -16.5], "200 °C": [-16.7, -15.5, -16.4, -15.3, -15.2], "400 °C": [-15.7, -14.8, -15.4, -14.6, -14.6], "900 °C": [-14.6, -14.0, -14.4, -13.8, -13.9]}}, "by_cell": {"cell 1": {"search": "The potential tried 74 windows and relaxed 26 hops among 20 sites, in 10,563 force calls. The path repeats after 11.6 Å. DFT was run at 3 of its 8 tops, and at 5 of rival paths.", "highest_top": {"energy_above_the_free_gas_eV": {"r²SCAN+rVV10": 0.29, "rev-vdW-DF2": 0.33, "PBE0-D3(BJ)": 0.31, "r²SCAN": 0.35}, "r²SCAN+rVV10": {"it_is": "a converged saddle", "zero-point_energy_above_the_free_gas's_eV": 0.05, "gas's_wavenumbers_per_cm": [350, 470], "nearest_contacts_Å": "He···O 2.33, He···O 2.37, He···O 2.41, He···O 2.41, He···O 2.56, He···Si 2.85", "gas's_Bader_charge": -0.02, "from_its_centre_to_the_untouched_film's_nearest_atom_Å": 2.12, "film's_largest_move_Å": "O 0.27", "film's_strain_energy_eV": 0.06, "film's_bonds_changed": "none", "film's_atoms_within_4_Å_of_that_centre": "O -1.84 -1.14 -0.86; O 1.36 1.84 0.61; O -1.01 1.51 1.58; O 0.63 -2.08 -1.04; O 2.46 -0.15 -0.71; Si 0.44 2.11 1.87; Si -0.93 -2.41 -1.33; Si 2.21 -1.72 -0.97; Si 2.62 1.40 -0.27; O -2.99 0.85 0.06; Si -2.52 1.05 1.63; P -3.23 -0.44 -0.79; O 1.07 1.35 3.15; O -2.74 -0.35 2.37; O 2.80 -2.60 0.26; O 2.64 2.43 -1.50"}}, "barrier_to_diffusion_eV": {"r²SCAN+rVV10": 0.34, "rev-vdW-DF2": 0.38, "PBE0-D3(BJ)": 0.36, "r²SCAN": 0.34}, "the_step_across_that_top_in_r²SCAN+rVV10": {"gas's_move_Å": 4.4, "film's_largest_move_Å": 0.1, "smallest_ring_found_that_the_gas_passes_through": "Si₅PO₆", "top_above_the_minima_on_its_two_sides,_at_the_relaxations'_settings_eV": [0.26, 0.34]}}, "cell 2": {"search": "The potential tried 74 windows and relaxed 25 hops among 25 sites, in 6,994 force calls. The path repeats after 11.4 Å. DFT was run at 1 of its 5 tops, and at 3 of rival paths.", "highest_top": {"energy_above_the_free_gas_eV": {"r²SCAN+rVV10": 0.2, "rev-vdW-DF2": 0.25, "PBE0-D3(BJ)": 0.18, "r²SCAN": 0.25}, "r²SCAN+rVV10": {"it_is": "a converged saddle", "zero-point_energy_above_the_free_gas's_eV": 0.04, "gas's_wavenumbers_per_cm": [290, 380], "nearest_contacts_Å": "He···O 2.33, He···O 2.38, He···O 2.41, He···O 2.82, He···Si 3.06, He···O 3.11", "gas's_Bader_charge": -0.02, "from_its_centre_to_the_untouched_film's_nearest_atom_Å": 2.22, "film's_largest_move_Å": "O 0.16", "film's_strain_energy_eV": 0.03, "film's_bonds_changed": "none", "film's_atoms_within_4_Å_of_that_centre": "O -0.05 1.98 -1.24; O 1.73 -1.63 0.15; O -1.65 -0.97 1.46; O -1.88 1.59 1.39; Si -2.71 0.22 1.38; O 0.35 2.78 1.35; Si 1.40 -2.32 1.57; Si 0.18 3.23 -0.21; O -0.08 0.18 -3.27; Si -0.19 1.76 -2.83; O 1.42 -1.24 2.76; O -0.04 -3.03 1.54; Si -0.81 2.31 2.39; Si -1.52 -2.51 1.87; Si 2.66 -2.10 -1.09; O -3.68 -0.03 0.10; O -0.25 1.32 3.55; O 1.73 -2.66 -2.29; O 3.56 -0.83 -1.58"}}, "barrier_to_diffusion_eV": {"r²SCAN+rVV10": 0.24, "rev-vdW-DF2": 0.3, "PBE0-D3(BJ)": 0.23, "r²SCAN": 0.25}, "the_step_across_that_top_in_r²SCAN+rVV10": {"gas's_move_Å": 6.4, "film's_largest_move_Å": 0.1, "smallest_ring_found_that_the_gas_passes_through": "Si₁₀PO₁₁", "larger_ring_found_around_the_gas_at_the_top": "Si₁₂PO₁₃", "top_above_the_minima_on_its_two_sides,_at_the_relaxations'_settings_eV": [0.25, 0.25]}}, "cell 3": {"search": "The potential tried 74 windows and relaxed 32 hops among 24 sites, in 11,698 force calls. The path repeats after 11.5 Å. DFT was run at 1 of its 3 tops, and at 5 of rival paths.", "highest_top": {"energy_above_the_free_gas_eV": {"r²SCAN+rVV10": 0.27, "rev-vdW-DF2": 0.33, "PBE0-D3(BJ)": 0.28, "r²SCAN": 0.32}, "r²SCAN+rVV10": {"it_is": "a converged saddle", "zero-point_energy_above_the_free_gas's_eV": 0.05, "gas's_wavenumbers_per_cm": [290, 480], "nearest_contacts_Å": "He···O 2.29, He···O 2.33, He···O 2.54, He···O 2.62, He···O 2.64, He···O 2.77", "gas's_Bader_charge": -0.02, "from_its_centre_to_the_untouched_film's_nearest_atom_Å": 2.11, "film's_largest_move_Å": "O 0.22", "film's_strain_energy_eV": 0.07, "film's_bonds_changed": "none", "film's_atoms_within_4_Å_of_that_centre": "O 1.48 1.66 -0.54; O -1.01 -2.07 0.35; O -0.80 -0.37 2.38; O -1.43 -0.92 -2.00; O 0.31 1.92 1.78; O -1.39 1.73 -1.66; Si -0.92 0.48 -2.59; O 0.69 0.42 -2.71; Si -1.27 -2.31 -1.21; Si -1.23 -1.86 1.92; Si 1.08 2.68 0.63; Si 0.15 0.81 2.93; Si 1.80 1.40 -2.09; O 2.57 -1.86 -0.69; O 2.07 -2.26 1.76; O -0.05 -3.17 -1.84; O 1.57 0.21 3.39; P 2.49 -2.85 0.37; O 0.15 3.84 -0.01; O -0.31 -2.94 2.68"}}, "barrier_to_diffusion_eV": {"r²SCAN+rVV10": 0.32, "rev-vdW-DF2": 0.4, "PBE0-D3(BJ)": 0.34, "r²SCAN": 0.33}, "the_step_across_that_top_in_r²SCAN+rVV10": {"gas's_move_Å": 4.1, "film's_largest_move_Å": 0.2, "smallest_ring_found_that_the_gas_passes_through": "Si₆O₆", "top_above_the_minima_on_its_two_sides,_at_the_relaxations'_settings_eV": [0.23, 0.1]}}, "cell 4": {"search": "The potential tried 72 windows and relaxed 21 hops among 22 sites, in 7,255 force calls. The path repeats after 11.9 Å. DFT was run at 1 of its 5 tops, and at 0 of rival paths.", "highest_top": {"energy_above_the_free_gas_eV": {"r²SCAN+rVV10": 0.2, "rev-vdW-DF2": 0.26, "PBE0-D3(BJ)": 0.18, "r²SCAN": 0.24}, "r²SCAN+rVV10": {"it_is": "a converged saddle", "zero-point_energy_above_the_free_gas's_eV": 0.04, "gas's_wavenumbers_per_cm": [180, 460], "nearest_contacts_Å": "He···O 2.33, He···O 2.36, He···O 2.58, He···O 2.66, He···Si 2.68, He···Si 2.86", "gas's_Bader_charge": -0.02, "from_its_centre_to_the_untouched_film's_nearest_atom_Å": 2.14, "film's_largest_move_Å": "O 0.21", "film's_strain_energy_eV": 0.05, "film's_bonds_changed": "none", "film's_atoms_within_4_Å_of_that_centre": "O 1.48 0.39 1.76; O -1.36 -0.68 -1.80; O -0.35 1.71 -1.89; O -0.35 -1.57 2.12; Si -1.73 0.89 -1.84; Si 1.18 -1.09 2.37; O 1.75 2.29 0.10; O -2.69 1.24 -0.60; P 2.34 1.55 1.20; O 2.15 -2.12 1.58; Si -2.34 -1.93 -1.87; O 0.42 -3.70 0.37; O -1.81 -3.15 -0.98; O -3.48 -0.25 1.43; Si -3.66 1.17 0.69; O 3.76 0.93 0.87"}}, "barrier_to_diffusion_eV": {"r²SCAN+rVV10": 0.24, "rev-vdW-DF2": 0.3, "PBE0-D3(BJ)": 0.23, "r²SCAN": 0.24}, "the_step_across_that_top_in_r²SCAN+rVV10": {"gas's_move_Å": 3.9, "film's_largest_move_Å": 0.1, "smallest_ring_found_that_the_gas_passes_through": "Si₉PO₁₀", "top_above_the_minima_on_its_two_sides,_at_the_relaxations'_settings_eV": [0.16, 0.25]}}, "cell 5": {"search": "The potential tried 72 windows and relaxed 21 hops among 24 sites, in 8,009 force calls. The path repeats after 11.6 Å. DFT was run at 1 of its 4 tops, and at 0 of rival paths.", "highest_top": {"energy_above_the_free_gas_eV": {"r²SCAN+rVV10": 0.17, "rev-vdW-DF2": 0.23, "PBE0-D3(BJ)": 0.18, "r²SCAN": 0.22}, "r²SCAN+rVV10": {"it_is": "a converged saddle", "zero-point_energy_above_the_free_gas's_eV": 0.04, "gas's_wavenumbers_per_cm": [260, 410], "nearest_contacts_Å": "He···O 2.41, He···O 2.44, He···O 2.51, He···O 2.56, He···O 2.64, He···Si 2.76", "gas's_Bader_charge": -0.02, "from_its_centre_to_the_untouched_film's_nearest_atom_Å": 2.21, "film's_largest_move_Å": "O 0.20", "film's_strain_energy_eV": 0.03, "film's_bonds_changed": "none", "film's_atoms_within_4_Å_of_that_centre": "O -0.81 1.12 1.98; O 0.14 -2.33 -0.70; O 1.86 -0.47 -1.61; O -0.63 2.46 -0.32; O -0.48 1.04 -2.37; Si 1.69 -1.95 -0.98; O -0.18 -1.46 2.35; Si -0.85 2.55 1.26; Si -0.31 -0.01 3.03; P -1.09 2.23 -1.79; O 2.56 -1.93 0.37; Si -1.09 -3.19 -1.28; O -2.44 -2.31 -1.53; O 1.16 0.38 3.54; O -2.67 2.24 -1.67; Si 3.15 0.19 -2.32; O 0.37 3.46 1.82"}}, "barrier_to_diffusion_eV": {"r²SCAN+rVV10": 0.22, "rev-vdW-DF2": 0.31, "PBE0-D3(BJ)": 0.23, "r²SCAN": 0.23}, "the_step_across_that_top_in_r²SCAN+rVV10": {"gas's_move_Å": 5.6, "film's_largest_move_Å": 0.0, "smallest_ring_found_that_the_gas_passes_through": "Si₇P₂O₉", "larger_ring_found_around_the_gas_at_the_top": "Si₉PO₁₀", "top_above_the_minima_on_its_two_sides,_at_the_relaxations'_settings_eV": [0.22, 0.22]}}}, "run_times": ["r²SCAN+rVV10 relaxation and vibrations of the free gas, in VASP (1 atoms): 45 s on 16 vCPUs (AMD EPYC).", "single points in r²SCAN+rVV10, then rev-vdW-DF2, then r²SCAN, then PBE0-D3(BJ), in VASP, 16 runs (1 to 111 atoms): 185 to 1,997 s each on 16 vCPUs (AMD EPYC, Intel Xeon).", "r²SCAN+rVV10 relaxation of the film alone, in VASP, 5 runs (110 atoms): 235 to 318 s each on 16 vCPUs (AMD EPYC, Intel Xeon).", "the search for sites and paths with the learned potential PET-MAD-S 1.6, 5 runs (111 atoms): 1,493 to 2,511 s each on 16 vCPUs (AMD EPYC).", "r²SCAN+rVV10 relaxation of the gas at a site, in VASP, 20 runs (111 atoms): 147 to 496 s each on 16 vCPUs (AMD EPYC, Intel Xeon).", "r²SCAN+rVV10 search for the saddle at a top, in VASP, 20 runs (111 atoms): 291 to 839 s each on 16 vCPUs (AMD EPYC, Intel Xeon).", "r²SCAN+rVV10 relaxations from both sides of the highest top, in VASP, 5 runs (111 atoms): 868 to 1,780 s each on 16 vCPUs (AMD EPYC, Intel Xeon).", "single points in r²SCAN+rVV10, in VASP, 10 runs (110 atoms): 240 to 647 s each on 16 vCPUs (AMD EPYC, Intel Xeon).", "r²SCAN+rVV10 vibrations of the gas in the held film, in VASP, 10 runs (111 atoms): 266 to 561 s each on 16 vCPUs (AMD EPYC, Intel Xeon)."]}